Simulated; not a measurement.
{"formula": "NdTe2", "space_group": "P4/nmm", "property": "optical response and colour of a metal", "method": {"name": "r²SCAN+rVV10", "program": "our DFT code", "known_error": "In our tests on 21 metals, its reflectance near 633 nm missed the measured one by 4 percentage points in the median, but by 19 to 28 in copper, TiN and AuAl₂, and in an earlier test by 38 in VN."}, "notes": ["The spectrum is that of independent particles, without local fields or spin–orbit coupling. The free electrons' damping isn't calculated, but taken as 0.1 eV. The transitions between bands are smeared by 0.1 eV, and their lifetimes, which would smooth peaks and dips, are left out.", "A reflectance is a flat surface's at normal incidence, and the colour is that of its mirror reflection in daylight. They and ε are means over polarisations. The film is free-standing and has that mean ε, and the sunlight is AM1.5G. The sphere is far smaller than the wavelength, and a value for a range is a mean over photon energy. The dip is the lowest clear local minimum from 390 to 750 nm, and its place is only rough.", "The 4f electrons of Nd are held in the core, so every transition from or to them is missing.", "The lowest plasmon is taken as the first energy at which ε₁ rises through zero with an ε₂ under 2, or under 5 if that zero is sharp. The strongest peak of energy loss can lie far higher. Over 8 eV ε₁ often grazes zero, so the plasmon can be many eV wide, and another zero could have counted. Its energy hasn't been tested against measurement.", "The remaining notes are on the crystal's structure and ground state.", "Nd is calculated as trivalent, with its 4f electrons held in the core, so their moment and levels are left out. Its PAW file is pslibrary's, regenerated with an added f projector that was set by agreement with VASP.", "The ground state's values with spin–orbit coupling are our DFT code's without it, plus the changes that VASP finds in r²SCAN, since our DFT code can't add it with our PAW files that hold 4f electrons in the core."], "structure": {"origin_choice": 2, "cell": {"a": 4.498, "c": 9.087}, "sites": [["Nd", "2c", 0.25, 0.25, 0.2711], ["Te", "2a", 0.75, 0.25, 0], ["Te", "2c", 0.25, 0.25, 0.6305]], "relaxed_in": "r²SCAN+rVV10", "starting_structure": "a calculated one from the Materials Project"}, "values": {"unscreened_plasma_energy_of_free_electrons_eV": 4.86, "least_unscreened_plasma_energy_over_polarisations_eV": 0.5, "polarisation_of_plasmon_and_onset": "across c", "lowest_plasmon_eV": 15.57, "interband_onset_eV": null, "reflectance_percent": {"450 nm": 37, "550 nm": 25, "633 nm": 27, "650 nm": 28}, "permittivity_at_633_nm": {"ε1": 5.5, "ε2": 3.9}, "dip_in_reflectance": {"wavelength_nm": 580, "reflectance_percent": 25}, "interband_ε2": {"0.5 eV": 4.0, "0.75 eV": 1.5, "1 eV": 1.4, "1.25 eV": 2.1, "1.5 eV": 3.0, "2 eV": 3.6, "3 eV": 9.4, "5 eV": 12}, "colour_CIELAB": {"L*": 59, "a*": 4, "b*": -13, "C*": 14}, "sunlight_absorbed_by_an_opaque_piece_percent": 54, "daylight_through_a_10_nm_film_percent": 60, "width_of_hyperbolic_range_eV": 1.21, "absorption_of_a_small_sphere_in_water_um2_per_um3": {"400 to 700 nm": 11, "700 to 1350 nm": 12}, "mean_interband_ε2_from_800_to_2500_nm": 2.1}, "ground_state": {"method": "r²SCAN+rVV10", "program": "our DFT code", "energy_above_hull_meV_per_atom": 12, "magnetic_order_without_4f_moments": "none"}, "notes_on_the_results": {"notes": ["The free electrons' plasma energy is 4.86 eV (5.9 across c and 0.5 along c). The plasmon is given for light polarised across c, where the crystal conducts best. That polarisation's ε₁ first rises through zero at 1.83 eV, but with an ε₂ of 4.4 that is too damped to count as a plasmon. With such a loss a zero counts only if its width is under a fifth of its energy, and this one's width is 0.81 eV. The lowest zero that is sharp, or has little loss, is the plasmon at 15.57 eV. By axis, the lowest plasmons are: none under 8 eV (a zero at 1.83 eV is too damped) across c and 7.98 eV (a zero at 0.11 eV is too damped) along c.", "Up to 8 eV, the mean ε₂ of the transitions between bands has a local peak of 15 at 4.3 eV. For light polarised across c, the ε₂ of the transitions between bands is already over 1 at 0.3 eV, the lowest energy that is looked at, so no onset is given. A clear window, in which it stays under 1 just above the plasmon, is looked for only where the plasmon lies under 5 eV.", "At 633 nm, by axis, ε is 1.2 + 4.2i across c and 14 + 3.3i along c. Depending on the polarisation, it reflects 23% across c and 34% along c, a contrast of 11 points.", "Between 0.5 and 5 eV, a small sphere of it in water absorbs with its most prominent peak at 1.63 eV, where its cross-section for each volume is 26 μm² per μm³ and ε is −2.8 + 4.5i for the polarisation that absorbs most. By 5 eV that cross-section has risen further, to 43. The sphere's plasmon needs ε₁ near −3.5 and a small ε₂.", "From 0.3 eV, the lowest energy that is looked at, to 1.51 eV the crystal is hyperbolic: ε₁ is negative for one polarisation and positive for another, and in both larger in size than ε₂. The loss matters least at 0.82 eV, where ε is −43 + 8.2i across c and 12 + 0.37i along c. Its upper end is set by the negative ε₁, and just beyond it ε is −4.7 + 4.7i across c."]}, "run_times": {"this_property": ["Our DFT code, r²SCAN+rVV10 single point with independent-particle optics (6 atoms, 384 k-points, 60 empty bands): 16 min on 4 vCPUs (AMD EPYC)."]}}